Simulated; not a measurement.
{"property": "core-level binding energies and their shifts (XPS)", "surface": "bare Rh(111)", "species": "benzotriazole (benzotriazole), adsorbed whole. 3 of its N are each bonded to 1 Rh of the surface; 6 of its C are each bonded to 1 Rh of the surface.", "structure_from": "r²SCAN+rVV10 in our DFT code relaxed it, after a search with a learned potential. It's the lowest structure found in which the adsorbate stays whole, and its reactions, which may lead lower, weren't searched for. In that functional it lies at -3.07 eV from the clean slab and the free adsorbate.", "series": ["Core levels after adsorption of aromatic rings on bare Rh(111), changing the ring", "Core levels after adsorption of benzotriazole on the close-packed faces of bare metals, changing the metal"], "slab": "The slab was cut from the bulk crystal, with 4 atomic layers. The lowest 2 are held at the bulk's places. Here its cell has 64 Rh, 6 C, 3 N and 5 H in all, on 0.99 nm², which makes 1.01 of the added species per nm².", "definition": "A binding energy is the energy that takes one electron out of that atom's core shell, with the other electrons relaxed and the nuclei held, as in the main line of an X-ray photoelectron spectrum (XPS). It counts from the Fermi level. For a shift from a gas, the clean face's work function is added. A shift is this line less the other, so that a positive one is a higher binding energy. Its initial-state part is the change in the depth of the shell's Kohn–Sham level without a hole, and its final-state part is the rest, which is negative where the hole is better screened. Satellites, multiplets and vibrations are left out.", "method": "Plane-wave PAW DFT in VASP 6.6.1, in r²SCAN, RPBE and PBEsol, all on that one structure, with a cutoff of 450 eV, real-space projectors, Gaussian smearing of 0.15 eV, a Γ-centred 3×3 mesh, and the Coulomb kernel cut off across the vacuum. The PAW files are Rh, C, N_GW and H. Each energy is the difference of two self-consistent total energies, with and without the hole (ΔSCF). The hole is spherical and has no spin, and the rest of the core is frozen. The runs have no spin. The electron goes to the Fermi level. Our own classical correction, for a charge and its mirror image with the calculated dipole, takes out the repulsion of the hole's periodic images. Charges are Bader's, from critic2, and count the hole's own. They're only a rough guide to a shift, since a hole makes its atom's basin swell, and the border between two atoms of one element moves easily. So a species' gain of Bader electrons overstates what the hole draws from the slab, most of all where its atom is bonded to the surface. A bond here is a distance within about 0.4 Å of the sum of two covalent radii.", "scale": "The calculation gives only differences, so each functional is made to match one measured line of each element, which no shift depends on: N 1s at 405.52 eV in NH3 gas (as given by Jana and Herbert, 2023); C 1s at 290.84 eV in CH4 gas (as given by Wang and Chong, 2025); Rh 3d5/2 at 307.2 eV from the Fermi level in rhodium (as given by the X-Ray Data Booklet).", "known_errors": "Our lab check was on faces of metals, clean and with atoms or small molecules. r²SCAN missed 19 measured shifts of the substrate's own top atoms by 0.07 eV on average, or 20% of their mean size (RPBE by 0.06 eV and PBEsol by 0.06 eV), and by 0.1 at most, and had the right sign in 15 of the 15 of 0.2 eV or more. It missed 34 binding energies by 0.20 eV on average, or 0.05% (RPBE by 0.26 eV and PBEsol by 0.27 eV), and by 0.7 at most. In a change of those from one species or surface to another it missed by 0.29 eV, or 23% of the changes' mean size. That met our own marks. It had no case like this one, with such a species on this sort of substrate, so these values' errors may be larger. On the molecules by which we chose the PAW files, r²SCAN's shifts differed on average from those of all-electron PySCF, whose whole core relaxes, by 0.04 eV for N (1%; 8 molecules; 0.02 eV in the final-state part alone) and 0.05 eV for C (1%; 10 molecules; 0.03 eV in the final-state part alone). No all-electron calculation has tested the frozen core of Rh. In tests on Al, Cu or Ru, a line moved by 0.02 eV on average and 0.07 at most with the holes twice as far apart, at the same coverage (6 holes, in PBEsol); by 0.01 eV on average and 0.02 at most with a finer k-mesh (6 holes, in PBEsol); by 0.04 eV on average and 0.14 at most with a cutoff of 600 eV and exact projectors (6 holes, in r²SCAN). At the top of a tall species the holes' distance moved one by 0.11 eV. No thicker slab of a metal was tested. No shift of a surface species from a free molecule was checked against measurements, and such a one also has the error of the face's vacuum level. The lines are for this coverage, and include the field of the species in the other cells. In three PBEsol tests outside metals, a quarter of the coverage moved a line by 0.14 to 0.37 eV, or 14 to 27% of the species' change to the vacuum level. A line also depends on its structure: bonds 0.02 Å shorter moved one molecule's Hf 4f by 0.22 eV.", "substrate": {"about": "Its own lines are of a hole in a supercell of 64 atoms of the bulk crystal, at the slab's calculated lattice. The scales' crystals have lattices of their own, so even a pure metal's line can differ a little from the one that sets its scale.", "binding_energy_eV": {"Rh 3d5/2": {"r²SCAN": 307.22, "RPBE": 307.22, "PBEsol": 307.22}}, "clean_face's_work_function_eV": {"r²SCAN": 5.14, "RPBE": 4.97, "PBEsol": 5.29}, "work_function_with_the_species_in_r²SCAN_eV": 3.99}, "lines": [{"line": "N 1s", "atom": "N1", "which_is": "N in benzotriazole, bonded to N and C, and to Rh of the surface", "atoms_like_it_with_itself": 1, "bond_lengths_ang": {"N": [1.38], "C": [1.38], "surface Rh": [2.19]}, "height_over_the_clean_face's_outermost_heavy_atom_ang": 2.0, "binding_energy_eV": {"r²SCAN": 398.55, "RPBE": 398.58, "PBEsol": 398.76}, "shifts": [{"from": "free benzotriazole's N bonded to N and C", "eV": {"r²SCAN": -1.5, "RPBE": -1.49, "PBEsol": -1.21}, "initial-state_part_in_r²SCAN_eV": 2.09, "final-state_part_in_r²SCAN_eV": -3.59}], "in_r²SCAN": {"bader_charge_without_and_with_the_hole_e": [-0.67, -0.82], "species'_gain_of_bader_electrons_with_the_hole": 0.9, "correction_for_the_hole's_images_already_included_eV": 0.0}}, {"line": "C 1s", "atom": "C2", "which_is": "C in benzotriazole, bonded to N and 2 C, and to Rh of the surface", "atoms_like_it_with_itself": 2, "bond_lengths_ang": {"N": [1.38], "C": [1.43, 1.46], "surface Rh": [2.18]}, "height_over_the_clean_face's_outermost_heavy_atom_ang": 2.0, "binding_energy_eV": {"r²SCAN": 285.34, "RPBE": 285.32, "PBEsol": 285.46}, "shifts": [{"from": "free benzotriazole's C bonded to N and 2 C (the one at 291.17 eV in r²SCAN, 1.38, 1.40 and 1.41 Å from its heavy neighbours)", "eV": {"r²SCAN": -0.7, "RPBE": -0.75, "PBEsol": -0.53}, "initial-state_part_in_r²SCAN_eV": 2.15, "final-state_part_in_r²SCAN_eV": -2.85}], "in_r²SCAN": {"bader_charge_without_and_with_the_hole_e": [0.31, -0.8], "species'_gain_of_bader_electrons_with_the_hole": 0.91, "range_of_the_like_atoms'_initial-state_shifts_from_this_one_eV": [0.0, 0.28], "correction_for_the_hole's_images_already_included_eV": 0.0}}, {"line": "N 1s", "atom": "N3", "which_is": "N in benzotriazole, bonded to 2 N, and to Rh of the surface", "atoms_like_it_with_itself": 1, "bond_lengths_ang": {"N": [1.38, 1.5], "surface Rh": [2.05]}, "height_over_the_clean_face's_outermost_heavy_atom_ang": 2.0, "binding_energy_eV": {"r²SCAN": 399.15, "RPBE": 399.17, "PBEsol": 399.35}, "shifts": [{"from": "free benzotriazole's N bonded to 2 N", "eV": {"r²SCAN": -1.87, "RPBE": -1.85, "PBEsol": -1.58}, "initial-state_part_in_r²SCAN_eV": 1.37, "final-state_part_in_r²SCAN_eV": -3.24}], "in_r²SCAN": {"bader_charge_without_and_with_the_hole_e": [-0.21, -0.42], "species'_gain_of_bader_electrons_with_the_hole": 0.91, "correction_for_the_hole's_images_already_included_eV": 0.0}}, {"line": "N 1s", "atom": "N4", "which_is": "N in benzotriazole, bonded to H, C and N, and to Rh of the surface", "atoms_like_it_with_itself": 1, "bond_lengths_ang": {"H": [1.02], "C": [1.42], "N": [1.5], "surface Rh": [2.22]}, "height_over_the_clean_face's_outermost_heavy_atom_ang": 2.0, "binding_energy_eV": {"r²SCAN": 400.25, "RPBE": 400.26, "PBEsol": 400.38}, "shifts": [{"from": "free benzotriazole's N bonded to H, C and N", "eV": {"r²SCAN": -1.54, "RPBE": -1.56, "PBEsol": -1.31}, "initial-state_part_in_r²SCAN_eV": 1.47, "final-state_part_in_r²SCAN_eV": -3.01}], "in_r²SCAN": {"bader_charge_without_and_with_the_hole_e": [-0.85, -0.95], "species'_gain_of_bader_electrons_with_the_hole": 0.81, "correction_for_the_hole's_images_already_included_eV": 0.0}}, {"line": "C 1s", "atom": "C5", "which_is": "C in benzotriazole, bonded to H and 2 C, and to Rh of the surface", "atoms_like_it_with_itself": 4, "bond_lengths_ang": {"H": [1.09], "C": [1.45, 1.47], "surface Rh": [2.15]}, "height_over_the_clean_face's_outermost_heavy_atom_ang": 2.1, "binding_energy_eV": {"r²SCAN": 284.34, "RPBE": 284.37, "PBEsol": 284.47}, "shifts": [{"from": "free benzotriazole's C bonded to H and 2 C (the one at 290.77 eV in r²SCAN, 1.38 and 1.39 Å from its heavy neighbours)", "eV": {"RPBE": -1.31, "PBEsol": -1.1}, "initial-state_part_in_r²SCAN_eV": 1.42, "final-state_part_in_r²SCAN_eV": -2.72}], "in_r²SCAN": {"bader_charge_without_and_with_the_hole_e": [-0.02, -1.11], "species'_gain_of_bader_electrons_with_the_hole": 0.89, "range_of_the_like_atoms'_initial-state_shifts_from_this_one_eV": [-0.14, 0.02], "correction_for_the_hole's_images_already_included_eV": -0.01}}, {"line": "Rh 3d5/2", "atom": "Rh6", "which_is": "surface Rh bonded to 9 Rh, and to 2 C of the species", "atoms_like_it_with_itself": 2, "bond_lengths_ang": {"Rh": "2.58 to 2.81", "species C": [2.18, 2.18]}, "height_over_the_clean_face's_outermost_heavy_atom_ang": -0.1, "binding_energy_eV": {"r²SCAN": 307.0, "RPBE": 307.02, "PBEsol": 307.0}, "shifts": [{"from": "the substrate's own line", "eV": {"r²SCAN": -0.22, "RPBE": -0.2, "PBEsol": -0.22}, "initial-state_part_in_r²SCAN_eV": -0.46, "final-state_part_in_r²SCAN_eV": 0.24}], "in_r²SCAN": {"bader_charge_without_and_with_the_hole_e": [0.06, -0.06], "range_of_the_like_atoms'_initial-state_shifts_from_this_one_eV": [0.0, 0.16], "correction_for_the_hole's_images_already_included_eV": 0.0}}, {"line": "Rh 3d5/2", "atom": "Rh7", "which_is": "surface Rh bonded to 9 Rh, and to N of the species", "atoms_like_it_with_itself": 3, "bond_lengths_ang": {"Rh": "2.66 to 2.75", "species N": [2.22]}, "height_over_the_clean_face's_outermost_heavy_atom_ang": 0.1, "binding_energy_eV": {"r²SCAN": 306.96, "RPBE": 306.94, "PBEsol": 306.94}, "shifts": [{"from": "the substrate's own line", "eV": {"r²SCAN": -0.26, "RPBE": -0.28, "PBEsol": -0.28}, "initial-state_part_in_r²SCAN_eV": -0.38, "final-state_part_in_r²SCAN_eV": 0.12}], "in_r²SCAN": {"bader_charge_without_and_with_the_hole_e": [0.07, -0.05], "range_of_the_like_atoms'_initial-state_shifts_from_this_one_eV": [-0.11, 0.09], "correction_for_the_hole's_images_already_included_eV": 0.0}}, {"line": "Rh 3d5/2", "atom": "Rh8", "which_is": "surface Rh bonded to 9 Rh, and to C of the species", "atoms_like_it_with_itself": 2, "bond_lengths_ang": {"Rh": "2.66 to 2.75", "species C": [2.15]}, "height_over_the_clean_face's_outermost_heavy_atom_ang": 0.1, "binding_energy_eV": {"r²SCAN": 306.93, "RPBE": 306.92, "PBEsol": 306.92}, "shifts": [{"from": "the substrate's own line", "eV": {"r²SCAN": -0.29, "RPBE": -0.3, "PBEsol": -0.3}, "initial-state_part_in_r²SCAN_eV": -0.48, "final-state_part_in_r²SCAN_eV": 0.19}], "in_r²SCAN": {"bader_charge_without_and_with_the_hole_e": [0.04, -0.08], "correction_for_the_hole's_images_already_included_eV": 0.0}}], "agreement_of_the_functionals": {"shifts_whose_sign_they_agree_on": 8, "shifts_whose_sign_they_disagree_on": 0, "their_mean_span": "0.16 eV, or 17% of the shifts' mean size"}, "clean_face's_top_atoms'_binding_energies_in_r²SCAN_eV": ["Rh bonded to 9 Rh, 0.0 Å deep: 306.79", "Rh bonded to 12 Rh, 2.2 Å deep: 307.41"], "structure": {"about": "In Å, with z along the outward normal. The atoms with lines are numbered, and the rest of the species and the slab's nearest atoms follow.", "cell_ang": [[10.714, 0.0, 0.0], [-5.357, 9.279, 0.0], [0.0, 0.0, 20.0]], "atoms": ["N1 0.00 0.00 0.00", "C2 -0.27 -1.36 0.02", "N3 1.36 0.18 0.01", "N4 2.01 -1.17 0.04", "C5 1.04 -3.54 0.12", "Rh6 0.32 -1.74 -2.05", "Rh7 3.00 -1.62 -1.90", "Rh8 -2.37 -1.69 -1.88", "C -1.51 -3.44 0.20", "C -0.28 -4.17 0.21", "C 0.95 -2.10 0.01", "C -1.59 -1.98 0.09", "H -2.40 -3.94 0.56", "H -0.31 -5.19 0.58", "H 1.84 -3.96 0.73", "H 2.66 -1.21 0.83", "H -2.34 -1.46 0.69", "Rh 1.70 0.71 -1.95", "Rh 1.67 -4.03 -1.88", "Rh -1.04 -4.07 -1.83", "Rh -0.99 0.68 -1.84", "Rh 0.33 -3.23 -4.16", "Rh -1.01 -0.90 -4.15", "Rh 1.66 -0.89 -4.17", "Rh -5.03 -1.67 -1.99", "Rh 4.38 0.65 -2.01", "Rh -3.68 0.64 -2.00", "Rh 4.34 -0.91 -4.13", "Rh -3.73 -4.00 -2.00", "Rh -3.67 -0.91 -4.13", "Rh 2.99 -3.21 -4.11", "Rh -2.34 -3.22 -4.13", "Rh 4.34 -3.99 -1.99", "Rh 5.70 2.93 -2.01", "Rh 3.00 2.95 -2.02"]}, "run_times": ["the ground state of a slab in VASP, in PBEsol and then RPBE and then r²SCAN (78 atoms): 1,400 s on 16 vCPUs (AMD EPYC).", "a core hole of a slab in VASP, in PBEsol and then RPBE and then r²SCAN, 8 runs (78 atoms): 1,948 to 3,071 s each on 16 vCPUs (AMD EPYC, Intel Xeon)."]}